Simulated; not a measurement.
{"property": "formation energy and charge levels of a defect in a 2D semiconductor or insulator", "host": "monolayer MoSe₂ (2H)", "formula": "MoSe2", "defect": "Sb on a site of Mo", "symbol": "Sb_Mo", "series": ["Atoms on a site of Mo, in monolayer MoSe₂, with what is put in changing", "Monolayers with Sb on the site of a cation, with the host changing"], "method": "Plane-wave PAW DFT in our DFT code, on a free-standing monolayer that repeats only in its plane, with no symmetry and no vibrations. r²SCAN+rVV10 made 65 rough relaxations in a cell of 48 sites at one k-point, from different sites, remade bonds, random moves and net spins, and from the lowest neutral shapes among 120 relaxations in the learned potential PET-MAD and in another. r²SCAN+rVV10 relaxed the lowest few at each charge in the main cell of 108 sites at Γ, and HSE06, which has no dispersion here, relaxed the lowest few of those, and each charge's shape at the next. r²SCAN+rVV10 also tried HSE06's lowest. rev-vdW-DF2 relaxed only r²SCAN+rVV10's lowest, or failing that HSE06's. Each of these three functionals has its own lattice, which is held. Forces were brought under 0.025 eV/Å. The charges from −2 to +2 were tried. The screened hybrid is a single point on HSE06's structure. It is r²SCAN with a share of exact exchange that follows the sheet's calculated screening, from 6% at short range to 100% at long range. Spin–orbit coupling is only in the values that name it, which are single points with any moment along the normal. Each listed charge's lowest state in the main cell was tested by our DFT code's search for lower electronic states. A charged cell is corrected to a lone defect by our own form of the dielectric-slab correction (after Komsa and others, Phys. Rev. X 4, 031044), with r²SCAN+rVV10's static polarisabilities and the far atoms' potentials.", "lab_check_and_known_error": "This kind missed its lab check for levels, sites and ionisation energies, and passed it for the type of doping. The levels were measured by tunnelling in Mo and W dichalcogenides on substrates, while these sheets are free, and are themselves uncertain by 0.1 to 0.35 eV. With spin–orbit shifts added, HSE06's one-electron levels missed 21 measured depths by 0.30 eV on average (14% of the gap, against a mark of 10%), mostly by being shallower, and ordered 87% of clearly different pairs rightly. Its charge transition levels missed 12 by 0.29 eV (15%), the screened hybrid's by 0.27 (14%), and both ordered only 55% rightly. HSE06 had the measured type of doping in 24 of 26 cases, and the site, shape or spin in 10 of 14, some of them measured on thicker crystals, and two hosts' ionisation energies missed by 3% on average. Before doubtful measurements were set aside those were 25 of 29, 10 of 15 and, for three hosts, 6%. No formation energy was checked against a measurement. In r²SCAN+rVV10, and mostly in Mo and W dichalcogenides, a cell about twice as large moved formation energies and levels by 0.02 eV on average (under 1% of the mean energy or gap), though a shallow carrier's can move by 0.2. In that functional VASP repeated 49 formation energies to 0.02 eV on average (0.7% of their mean size), and 99 levels to under 0.01 eV (0.3% of the gap). In 59 cases from across this kind, a search with three times the starts found an HSE06 state that was over 0.1 eV lower (4% of a typical gap) at 10 of 195 charges, by up to 0.85 eV, though at none in a Mo or W dichalcogenide.", "definitions": "A defect counts as named while its guests stay near their sites and no other atom leaves its own by most of a bond. Other defects of the same atoms, such as swaps, weren't searched in full. Charge transition levels are thermodynamic, between the lowest shapes and spins found at each charge, and include the weakly screened energy of charging a sheet in vacuum. Of the band gaps, only the screened hybrid's and G₀W₀'s have that energy too, so a level just beyond another method's edge (a negative depth) can be inside a free sheet's gap. The screened hybrid's depths can be a few tenths of an eV too large, as its gap is mostly wider than G₀W₀'s and lacks spin–orbit coupling. A substrate or a dielectric would narrow the gap, and make donors and acceptors shallower. A carrier spreads over the cell if its mean weight on the outer half of the atoms is over 60% of that on all. A charge that is only such a carrier isn't counted, and a method that doesn't hold a charge has no value for its levels. A defect that is positive at mid-gap acts as a donor, and one that is negative as an acceptor, while a neutral one may still be a deep trap. There two charges are given where a level lies within 0.1 eV, and a neutral defect's spread carrier counts as given up. The screening length is 2π times the in-plane polarisability. One-electron levels are Kohn–Sham eigenvalues above that method's valence band, aligned by the far atoms with no charge correction. They're among the ten bands on either side of the last filled one, less those that spread over the cell. Without spin or spin–orbit coupling each holds two electrons. HSE06's solid reservoirs have r²SCAN+rVV10's cells, which are scaled to its own minimum unless they hold layers, chains or molecules. In a limit that is rich in one of the host's elements, the monolayer sets the other's, and no further compound is considered. A method in which the monolayer is unstable against its elements has no such limits. Heights count from the bent sheet, and nearest atoms are in Å from the defect's middle, with z along the normal. Moments are Hirshfeld's. A small v is a vacancy.", "notes": ["Sb_Mo(+1) has another spin within 0.05 eV in HSE06, so its spin is undecided.", "In HSE06 the level to the charge +2 lies well inside the valence band, and isn't listed."], "host_values": {"lattice_constants_Å": {"HSE06": [3.281], "r²SCAN+rVV10": [3.304], "rev-vdW-DF2": [3.304]}, "bonds_in_HSE06_Å": {"Mo–Se": [2.51]}, "band_gap_eV": {"HSE06": 1.98, "screened hybrid": 2.44, "r²SCAN+rVV10": 1.57, "rev-vdW-DF2": 1.49, "r²SCAN+rVV10 with spin–orbit coupling": 1.46, "G₀W₀ from r²SCAN, on HSE06's structure": 2.18}, "valence_band_from_the_vacuum_eV": {"HSE06": -5.72, "screened hybrid": -5.99, "r²SCAN+rVV10": -5.58, "rev-vdW-DF2": -5.53, "r²SCAN+rVV10 with spin–orbit coupling": -5.48}, "static_screening_length_in_r²SCAN+rVV10_Å": 49.5, "carriers_trapped_by_the_perfect_sheet": {"about": "In the same cells and methods, the sheet with no defect was searched for a pair of holes or of electrons that traps itself, from joined atoms and broken bonds, and in HSE06 for a single carrier, from a few distortions. A positive depth means that they are lower trapped than in the band, and a negative one that the state is metastable. No barrier to trapping was calculated, and none of this was checked against a measurement.", "states": [{"carriers": "an electron", "structure_in_HSE06": "No bond is made or broken. The largest moment is 0.53 μB, on Mo.", "transition": "(0/-1)", "below_the_conduction_band_eV": {"HSE06": -0.29, "screened hybrid": -0.07}}]}, "formation_energy_eV_per_formula_unit": {"HSE06": -2.31, "r²SCAN+rVV10": -2.05, "rev-vdW-DF2": -1.85}}, "formation_energy_when_neutral_eV": {"from solid Sb (R-3m) and bcc Mo": {"HSE06": 5.12, "r²SCAN+rVV10": 4.79, "rev-vdW-DF2": 4.65}, "on the two limits": "They are lower bounds, since a guest's own compounds with the host's elements may form first, which can raise them by several eV.", "Mo-rich, with Sb from solid Sb (R-3m)": {"HSE06": 5.12, "r²SCAN+rVV10": 4.79, "rev-vdW-DF2": 4.65}, "Se-rich, with Sb from solid Sb (R-3m)": {"HSE06": 2.81, "r²SCAN+rVV10": 2.74, "rev-vdW-DF2": 2.8}}, "charge_with_the_Fermi_level_at_mid_gap": {"HSE06": "0 or -1", "screened hybrid": "0 or -1", "r²SCAN+rVV10": "0 or -1", "rev-vdW-DF2": "0 or -1"}, "charges_stable_within_the_gap": {"HSE06": [1, 0, -1], "screened hybrid": [1, 0, -1]}, "charge_transition_levels": [{"transition": "(+1/0)", "from_the_vacuum_eV": {"HSE06": -5.52, "screened hybrid": -5.52, "r²SCAN+rVV10": -5.53, "rev-vdW-DF2": -5.56, "r²SCAN+rVV10 with spin–orbit coupling": -5.53}, "above_the_valence_band_eV": {"HSE06": 0.2, "screened hybrid": 0.47, "r²SCAN+rVV10": 0.05, "rev-vdW-DF2": -0.02, "r²SCAN+rVV10 with spin–orbit coupling": -0.05}, "below_the_conduction_band_eV": {"HSE06": 1.78, "screened hybrid": 1.97, "r²SCAN+rVV10": 1.52, "rev-vdW-DF2": 1.52, "r²SCAN+rVV10 with spin–orbit coupling": 1.51}}, {"transition": "(0/-1)", "from_the_vacuum_eV": {"HSE06": -4.72, "screened hybrid": -4.73, "r²SCAN+rVV10": -4.76, "rev-vdW-DF2": -4.8, "r²SCAN+rVV10 with spin–orbit coupling": -4.74}, "above_the_valence_band_eV": {"HSE06": 1.0, "screened hybrid": 1.25, "r²SCAN+rVV10": 0.82, "rev-vdW-DF2": 0.74, "r²SCAN+rVV10 with spin–orbit coupling": 0.74}, "below_the_conduction_band_eV": {"HSE06": 0.98, "screened hybrid": 1.18, "r²SCAN+rVV10": 0.75, "rev-vdW-DF2": 0.76, "r²SCAN+rVV10 with spin–orbit coupling": 0.73}}, {"transition": "(-1/-2)", "from_the_vacuum_eV": {"HSE06": -3.41, "screened hybrid": -3.45, "r²SCAN+rVV10": -3.47, "rev-vdW-DF2": -3.56, "r²SCAN+rVV10 with spin–orbit coupling": -3.46}, "above_the_valence_band_eV": {"HSE06": 2.32, "screened hybrid": 2.54, "r²SCAN+rVV10": 2.11, "rev-vdW-DF2": 1.97, "r²SCAN+rVV10 with spin–orbit coupling": 2.02}, "below_the_conduction_band_eV": {"HSE06": -0.34, "screened hybrid": -0.1, "r²SCAN+rVV10": -0.54, "rev-vdW-DF2": -0.48, "r²SCAN+rVV10 with spin–orbit coupling": -0.56}, "notes_on_the_results": {"caution": ["In HSE06 and the screened hybrid the perfect sheet's own level for trapped electrons is deeper than this one or within 0.2 eV of it, so in this step the defect holds them little better, if at all."]}}], "agreement_of_the_methods": "HSE06, r²SCAN+rVV10 and rev-vdW-DF2 agree on the sign of the formation energy from the elements, and span 0.47 eV, or 9% of the largest. HSE06, screened hybrid, r²SCAN+rVV10 and rev-vdW-DF2 agree on its charge at mid-gap, though a level lies close to there. From the vacuum, the 4 functionals' (+1/0) levels span 0.04 eV, or 2% of HSE06's gap. From the vacuum, the 4 functionals' (0/-1) levels span 0.08 eV, or 4% of HSE06's gap. From the vacuum, the 4 functionals' (-1/-2) levels span 0.15 eV, or 8% of HSE06's gap.", "states": [{"charge": 1, "method": "HSE06", "net_spin_μB": 2, "structure": "One Sb lies on a site of Mo, with 6 Se at 2.64 (×4) and 2.69 (×2) Å and 6 Mo at 3.44 (×4) and 3.45 (×2) Å.", "largest_moments_μB": ["Mo 0.43", "Mo 0.43", "Mo 0.40", "Mo 0.40", "Mo 0.10", "Mo 0.10"], "Bader_charges_e": ["Sb +1.23"], "one_electron_levels_in_the_gap_eV": {"HSE06": ["0.15: up, filled, 69% on Mo, 29% on Se", "1.20: up, empty, 67% on Se, 21% on Mo, 11% on Sb", "1.45: up, empty, 71% on Mo, 29% on Se", "1.79: up, empty, 60% on Mo, 38% on Se", "0.16: down, filled, 66% on Mo, 30% on Se", "0.75: down, empty, 60% on Mo, 34% on Se, 6% on Sb", "0.89: down, empty, 64% on Mo, 33% on Se", "1.41: down, empty, 60% on Se, 31% on Mo, 8% on Sb"], "r²SCAN+rVV10 with spin–orbit coupling": ["0.09: filled", "0.31: empty", "0.39: empty", "0.77: empty", "0.93: empty", "1.06: empty", "1.38: empty", "1.44: empty"]}, "charge_correction_eV": 0.72, "nearest_atoms": ["Sb 0.00 0.00 0.00", "Se 0.03 2.07 1.64", "Se 1.81 -1.01 1.64", "Se 0.03 2.07 -1.64", "Se 1.81 -1.01 -1.64", "Se -1.83 -1.06 1.65", "Se -1.83 -1.06 -1.65", "Mo 3.44 0.01 0.00", "Mo 1.73 2.97 0.00", "Mo -1.67 2.99 0.00", "Mo 1.76 -2.95 0.00", "Mo -3.45 -0.04 0.00", "Mo -1.76 -2.97 0.00"], "next_states_found": [{"higher_by_eV": {"HSE06": 0.0}, "net_spin_μB": 0, "structure": "One Sb lies on a site of Mo, with 6 Se at 2.64 (×4) and 2.69 (×2) Å and 6 Mo at 3.42 (×4) and 3.46 (×2) Å. Its moments are opposed (a broken-symmetry state), so this isn't a true gap between multiplets."}, {"higher_by_eV": {"HSE06": 0.23}, "net_spin_μB": 0, "structure": "One Sb lies 0.12 Å sideways from a site of Mo, with 6 Se at 2.64 (×4) and 2.75 (×2) Å and 4 Mo at 3.29 (×2) and 3.45 (×2) Å."}]}, {"charge": 0, "method": "HSE06", "net_spin_μB": 1, "structure": "One Sb lies on a site of Mo, with 6 Se at 2.62 (×2) and 2.67 (×4) Å and 6 Mo at 3.41 (×2), 3.44 (×2) and 3.46 (×2) Å.", "largest_moments_μB": ["Mo 0.44", "Mo 0.43", "Mo 0.20", "Mo 0.20", "Mo -0.18", "Mo -0.18", "Mo 0.09"], "Bader_charges_e": ["Sb +1.25"], "one_electron_levels_in_the_gap_eV": {"HSE06": ["0.18: up, filled, 69% on Mo, 29% on Se", "0.28: up, filled, 68% on Mo, 30% on Se", "1.34: up, empty, 67% on Se, 22% on Mo, 11% on Sb", "1.61: up, empty, 67% on Mo, 32% on Se", "0.20: down, filled, 66% on Mo, 30% on Se, 5% on Sb", "0.25: down, filled, 68% on Mo, 30% on Se", "0.97: down, empty, 61% on Mo, 35% on Se", "1.45: down, empty, 62% on Se, 29% on Mo, 9% on Sb"], "r²SCAN+rVV10 with spin–orbit coupling": ["0.07: filled", "0.11: filled", "0.18 (×2): filled", "0.49: empty", "0.91: empty", "1.00: empty", "1.27: empty"]}, "nearest_atoms": ["Sb 0.00 0.00 0.00", "Se 0.00 2.05 1.64", "Se 0.00 2.05 -1.64", "Se -1.83 -1.04 1.64", "Se -1.83 -1.04 -1.64", "Se 1.82 -1.05 1.64", "Se 1.82 -1.05 -1.64", "Mo 1.70 2.96 0.00", "Mo -1.71 2.96 0.00", "Mo 3.43 0.00 0.00", "Mo -3.44 0.00 0.00", "Mo -1.79 -2.96 0.00", "Mo 1.78 -2.96 0.00"]}, {"charge": -1, "method": "HSE06", "net_spin_μB": 0, "structure": "One Sb lies on a site of Mo, with 6 Se at 2.64 Å and 6 Mo at 3.42 (×4) and 3.44 (×2) Å.", "Bader_charges_e": ["Sb +1.29"], "one_electron_levels_in_the_gap_eV": {"HSE06": ["0.21: filled, 68% on Mo, 27% on Se, 5% on Sb", "0.42 (×2): filled, 67% on Mo, 31% on Se", "1.51: empty, 66% on Se, 24% on Mo, 10% on Sb"], "r²SCAN+rVV10 with spin–orbit coupling": ["0.14 (×2): filled", "0.30 (×2): filled", "0.38 (×2): filled", "1.07 (×2): empty"]}, "charge_correction_eV": 0.7, "nearest_atoms": ["Sb 0.00 0.00 0.00", "Se -1.81 -1.03 1.63", "Se -1.81 -1.03 -1.63", "Se -0.01 2.08 1.63", "Se -0.01 2.08 -1.63", "Se 1.80 -1.04 1.64", "Se 1.80 -1.04 -1.64", "Mo 1.72 -2.96 0.00", "Mo 3.42 -0.01 0.00", "Mo 1.70 2.98 0.00", "Mo -1.73 -2.96 0.00", "Mo -3.44 -0.01 0.00", "Mo -1.71 2.98 0.00"]}, {"charge": -2, "method": "HSE06", "net_spin_μB": 1, "structure": "One Sb lies on a site of Mo, with 6 Se at 2.69 Å and 6 Mo at 3.41 (×3) and 3.42 (×3) Å.", "largest_moments_μB": ["Mo 0.25", "Mo 0.24", "Mo 0.22", "Mo -0.21", "Mo -0.20", "Mo -0.18", "Se 0.11"], "Bader_charges_e": ["Sb +1.20"], "one_electron_levels_in_the_gap_eV": {"HSE06": ["0.33: up, filled, 69% on Mo, 26% on Se, 5% on Sb", "0.49 (×2): up, filled, 64% on Mo, 33% on Se", "1.12: up, filled, 67% on Se, 23% on Mo, 10% on Sb", "0.37: down, filled, 69% on Mo, 26% on Se, 5% on Sb", "0.60 (×2): down, filled, 64% on Mo, 33% on Se", "1.63: down, empty, 65% on Se, 26% on Mo, 9% on Sb"], "r²SCAN+rVV10 with spin–orbit coupling": ["0.27: filled", "0.32: filled", "0.41: filled", "0.49 (×2): filled", "0.56: filled", "1.00: filled", "1.22: empty"]}, "charge_correction_eV": 2.9, "nearest_atoms": ["Sb 0.00 0.00 0.00", "Se -0.01 2.10 1.68", "Se -0.01 2.10 -1.68", "Se 1.81 -1.03 1.69", "Se 1.81 -1.03 -1.69", "Se -1.82 -1.04 -1.69", "Se -1.82 -1.04 1.69", "Mo 1.72 -2.93 0.00", "Mo 3.41 -0.01 0.00", "Mo 1.68 2.98 0.00", "Mo -3.42 -0.01 0.00", "Mo -1.74 -2.94 0.00", "Mo -1.70 2.98 0.00"]}], "run_times": ["r²SCAN+rVV10 single point in our DFT code (48 atoms): 16 s on 4 vCPUs (AMD EPYC).", "r²SCAN+rVV10 rough relaxations of the search, up to eight in turn, in our DFT code, 16 runs (48 atoms): 32 to 2,456 s each on 4 vCPUs (AMD EPYC, Intel Xeon).", "relaxations with a learned potential, and not DFT (48 atoms): 9 s on one shared H100.", "relaxations with the learned potential PET-MAD, and not DFT (48 atoms): 145 s on 16 vCPUs (AMD EPYC).", "r²SCAN+rVV10 single point in our DFT code, 7 runs (108 atoms): 37 to 230 s each on 16 vCPUs (AMD EPYC, Intel Xeon).", "r²SCAN+rVV10 relaxation in our DFT code, 9 runs (108 atoms): 57 to 233 s each on 16 vCPUs (AMD EPYC, Intel Xeon).", "HSE06 single point in our DFT code (108 atoms): 18 s on one H200.", "HSE06 relaxation in our DFT code, 5 runs (108 atoms): 15 to 85 s each on one H200.", "HSE06 relaxation in our DFT code, 5 runs (108 atoms): 160 to 866 s each on 16 vCPUs (AMD EPYC, Intel Xeon).", "HSE06 search for a lower electronic state in our DFT code, 5 runs (108 atoms): 38 to 77 s each on one H200.", "r²SCAN+rVV10 search for a lower electronic state in our DFT code, 6 runs (108 atoms): 214 to 2,554 s each on 16 vCPUs (AMD EPYC, Intel Xeon).", "screened hybrid single point in our DFT code (108 atoms): 23 s on one H200.", "screened hybrid single point with a search for a lower electronic state in our DFT code, 5 runs (108 atoms): 41 to 132 s each on one H200.", "rev-vdW-DF2 single point in our DFT code (108 atoms): 30 s on 16 vCPUs (AMD EPYC).", "rev-vdW-DF2 relaxation with a search for a lower electronic state in our DFT code, 5 runs (108 atoms): 182 to 303 s each on 16 vCPUs (AMD EPYC, Intel Xeon).", "r²SCAN+rVV10 spin–orbit single point in our DFT code (108 atoms): 14 s on one H200.", "r²SCAN+rVV10 spin–orbit single point with a search for a lower electronic state in our DFT code, 5 runs (108 atoms): 17 to 45 s each on one H200."]}